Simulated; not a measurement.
{"formula": "Sr3Te2Se", "space_group": "P-3m1", "property": "lattice thermal conductivity", "of": {"temperature_K": 300}, "method": {"name": "the phonons' Boltzmann equation with three-phonon, four-phonon and isotope scattering, and wave-like tunnelling between branches, on forces from r²SCAN+rVV10", "program": "The DFT code, phono3py 4.13 and FourPhonon 1.3, with our own scripts for the force constants", "known_error": "In our test of r²SCAN near 300 K on 44 crystals that are bonded in three dimensions, it lay typically 13% above single crystals' measured values and 50% above polycrystals', and one in ten was off by a factor of 2."}, "notes": ["Te and Se are ordered here on sites with like surroundings, over which a real sample may mix them at random. The conductivity is the ordered model's. Scattering by disorder is left out, so the disordered alloy's may be several times lower, above all where it mixes unlike masses.", "The conductivity is a mean over directions, for the perfect lattice as it is at 0 K, whether or not that survives to this temperature.", "The force constants were fitted to the forces in 124 randomly displaced supercells, with Born charges found by perturbation theory with r²SCAN.", "The strongest bonds set the cubic forces' share, which says little of a loosely held atom.", "The carriers' medians are weighted by the heat that each mode carries, and that of the free path needn't be the product of the other two. These medians follow whichever modes still carry the heat, so more scattering can raise them.", "Branches are counted from the lowest at each wavevector.", "The phonons' mesh has 2,023 wavevectors, and a listed mode's share of the heat is that of all its equivalent wavevectors together. The modes nearest Γ also stand for the longer waves that the mesh misses, so their shares, and those of the lowest frequencies, depend on the mesh.", "Tunnelling between branches is in the conductivity, and is left out of the shares of the heat and of the medians.", "An element's sites are numbered in the order in which the structure lists them.", "Wavevectors q are in the reciprocal axes of the conventional cell.", "The values leave out spin–orbit coupling.", "The remaining notes are on the crystal's structure and ground state.", "The gap in r²SCAN+rVV10 is typically 20 to 30% too narrow, by our tests.", "With spin–orbit coupling a gap in r²SCAN+rVV10 is usually too narrow, so it needn't be nearer the real one than the gap without."], "values": {"conductivity_W_per_m_K": 6.6, "conductivity_by_axis_W_per_m_K": {"a": 6.3, "b": 6.3, "c": 7.2}, "isotopically_pure_conductivity_W_per_m_K": 6.8, "conductivity_in_100_nm_grains_W_per_m_K": 4.7, "conductivity_by_axis_within_one_100_nm_grain_W_per_m_K": {"a": 4.5, "b": 4.5, "c": 4.9}, "frequency_below_which_heat_is_carried_in_100_nm_grains_cm-1": {"50%": 68, "90%": 112}, "percent_of_heat_by_the_lowest_three_branches_in_100_nm_grains": 44, "lattice_thermal_diffusivity_mm2_per_s": 5.6, "isochoric_heat_capacity_MJ_per_m3_K": 1.17, "heat_carriers": {"median_free_path_nm": 27, "median_speed_km_per_s": 1.8, "median_lifetime_ps": 14, "percent_of_heat_capacity_that_carries_half_the_heat": 6.4}, "frequency_below_which_heat_is_carried_cm-1": {"50%": 59, "90%": 106}, "percent_of_heat_by_frequency_cm-1": {"0 to 20": 11, "20 to 40": 20, "40 to 60": 20, "60 to 80": 22, "80 to 100": 13, "100 to 120": 9, "120 to 140": 3, "over 140": 2}, "percent_of_heat_by_branch": {"1": 22, "2": 17, "3": 15, "4": 8, "5": 9, "6": 7, "7 to 18": 22}, "modes_that_carry_the_most_heat": [{"branch": 1, "at": "q = (1/17, 0, 1/7)", "equivalent_wavevectors": 6, "frequency_cm-1": 12, "speed_km_per_s": 1.9, "lifetime_ps": 360, "percent_of_heat": 1.9}, {"branch": 2, "at": "q = (1/17, 0, 1/7)", "equivalent_wavevectors": 6, "frequency_cm-1": 12, "speed_km_per_s": 1.9, "lifetime_ps": 310, "percent_of_heat": 1.7}, {"branch": 1, "at": "q = (1/17, 1/17, 0)", "equivalent_wavevectors": 6, "frequency_cm-1": 16, "speed_km_per_s": 1.9, "lifetime_ps": 270, "percent_of_heat": 1.3}, {"branch": 3, "at": "q = (0, 0, 1/7)", "equivalent_wavevectors": 2, "frequency_cm-1": 15, "speed_km_per_s": 3.6, "lifetime_ps": 180, "percent_of_heat": 1.3}, {"branch": 3, "at": "q = (1/17, 0, 0)", "equivalent_wavevectors": 6, "frequency_cm-1": 19, "speed_km_per_s": 4.1, "lifetime_ps": 32, "percent_of_heat": 1.0}, {"branch": 1, "at": "q = (2/17, 1/17, 1/7)", "equivalent_wavevectors": 12, "frequency_cm-1": 26, "speed_km_per_s": 1.8, "lifetime_ps": 120, "percent_of_heat": 0.8}, {"branch": 3, "at": "q = (0, 1/17, 1/7)", "equivalent_wavevectors": 6, "frequency_cm-1": 25, "speed_km_per_s": 3.8, "lifetime_ps": 40, "percent_of_heat": 0.8}, {"branch": 1, "at": "q = (1/17, 1/17, 2/7)", "equivalent_wavevectors": 12, "frequency_cm-1": 23, "speed_km_per_s": 1.9, "lifetime_ps": 97, "percent_of_heat": 0.8}], "heat_capacity_weighted_anharmonic_linewidth_percent_of_frequency": 0.85, "cubic_forces_at_classical_thermal_displacements_percent_of_harmonic": 20, "four_phonon_percent_of_heat_carrying_phonons_scattering": 14, "tunnelling_percent_of_conductivity": 2}, "structure": {"cell": {"a": 4.61, "c": 11.32}, "sites": [["Sr", "1a", 0, 0, 0], ["Sr", "2d", "1/3", "2/3", 0.3467], ["Te", "2d", "1/3", "2/3", 0.8268], ["Se", "1b", 0, 0, 0.5]], "relaxed_in": "r²SCAN+rVV10", "starting_structure": "a calculated one from the Open Quantum Materials Database"}, "ground_state": {"method": "r²SCAN+rVV10", "program": "dft", "energy_above_hull_meV_per_atom": 15, "magnetic_order": "none"}, "notes_on_the_results": {"notes": ["The conductivity would be 24% higher without four-phonon scattering, and 4% lower in the relaxation-time approximation.", "Our own correction for the longest sound waves, which phono3py's mesh samples poorly, gives 4% of the conductivity.", "The grains' walls are taken to scatter every phonon. The conductivity in grains includes 0.15 W/(m K) of tunnelling, which was calculated again with the walls' scattering added to the modes' widths. The values by axis within one grain include tunnelling.", "By the fitted force constants, the lowest optical mode at Γ is 68 cm⁻¹, moving the atoms mostly perpendicular to c, with 61% of its kinetic energy on Te and 39% on Sr (39% on Sr2); and the lowest mode of the waves that double the cell, at A, is 37 cm⁻¹, moving the atoms mostly perpendicular to c, with 59% of its kinetic energy on Te and 41% on Sr (27% on Sr1 and 14% on Sr2). Under 40 cm⁻¹ the fit can be off by tens of cm⁻¹, and can hide a weak instability. A mode can be low because its atoms are heavy, so these shares needn't show which atom is held most loosely.", "A separate calculation of its harmonic spectrum, by frozen waves, found no imaginary mode at its own wavevectors."]}, "run_times": {"this_property": ["Drawing of randomly displaced supercells: 1 s on 4 vCPUs (AMD EPYC).", "r²SCAN+rVV10 single point, 64 runs: from 7 s (30 atoms, 8 k-points) to 18 s (30 atoms, 20 k-points) on 16 vCPUs (AMD EPYC), summing to 11 min.", "r²SCAN+rVV10 single point, 64 runs: from 11 s (18 atoms, 2×2×2 k-mesh) to 22 s (18 atoms, 16 k-points) on 4 vCPUs (AMD EPYC), summing to 19 min.", "r²SCAN DFPT permittivity and Born charges with their ground state (6 atoms, 72 k-points, further k-points of its own for the field's response): 65 s on 4 vCPUs (AMD EPYC).", "phono3py and FourPhonon, phonon Boltzmann transport with three-phonon scattering and randomly sampled four-phonon processes, after a fit of force constants to given forces (6 atoms, 2,023 three-phonon q-points): 3.5 min on 16 vCPUs (AMD EPYC).", "Together these used 5.3 vCPU-hours."]}}